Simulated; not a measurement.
{"material": "amorphous Sb₃₄Se₃₇S₂₉", "family": "infrared chalcogenide glasses", "design": {"base": "Se", "second": "S", "second_percent": 29, "third": "Sb", "third_percent": 34, "fourth": null, "fourth_percent": 0}, "nominal_atomic_percent": {"S": 29.0, "Sb": 34.0, "Se": 37.0}, "method": "One cell of this glass. A learned potential (a NEP) made a melt of about 100 atoms at 1400 K. The DFT code then cooled it on r²SCAN+rVV10's own forces, from 1200 to 300 K at 14 K/ps under 0.3 GPa, at Γ, with large-core PAW datasets, a cutoff of 300 eV, a smearing of 0.15 eV, steps of 7 fs and a loose convergence of the electrons. It then relaxed the atoms and the volume at 0 K, with its usual datasets. One cell's values scatter about the glass's. The load was chosen to bring six trial glasses near their measured densities when a learned potential cooled them. So fast a quench leaves more disorder than a real glass has, and the composition may really crystallise or unmix. The DFT code calculated the cells in r²SCAN+rVV10 at Γ, without spin. A cell counts as relaxed if no force is over 0.15 eV/Å. A learned potential proposes how the ions follow a strain or a field, and directions in which it slides are pinned. That can leave one cell's modulus a fifth too high. The moduli are Voigt's averages, an upper bound. Neighbours are counted within 0.4 Å of the sum of their covalent radii but not across four-membered rings, and their means are over the atoms. The mean bond length averages each kind of bond's median. The formation energy is from the elements' crystals, in the same build and at the same cutoff but on their own k-meshes, with no correction. The electrons' responses are plain r²SCAN's. ε∞ and the Born charges are by perturbation theory, on a shifted 2×2×2 mesh. The spectrum is the DFT code's, of independent electrons on a 2×2×2 mesh, with the empty bands raised by HSE06's shift. Tauc's line is fitted where α is 100,000 to 400,000 per cm. The index is at 1550 nm, from that spectrum alone. The index leaves out the defects' absorption, below the Tauc gap or under 0.25 eV in r²SCAN. From that cut up to the foot of the range of Tauc's fit, or to 0.2 eV above the cut if that is higher, ε₂ is capped by a curve of Tauc's form, (1 − cut/E)², which is scaled to meet the spectrum there, so that ε₂ falls to zero with no step. That shape is a choice. The cut, and the share of ε₂ that the cap keeps, are the whole glass's. A nearly gapless cell's index can be a fifth from the others'.", "check_against_measurements": "None of these values has been checked against measurements.", "atoms_in_the_cell": {"S": 29, "Sb": 34, "Se": 37}, "density_g_per_cm3": 4.549, "youngs_modulus_gpa": null, "mean_coordination": 2.42, "mean_bond_length_angstrom": 2.524, "formation_energy_ev_per_atom": -0.154, "static_dielectric_constant": 20.03, "refractive_index": 2.939, "tauc_gap_ev": 1.587, "bulk_modulus_gpa": null, "shear_modulus_gpa": null, "electronic_dielectric_constant": 8.912, "hse06_gap_between_levels_at_gamma_ev": 1.673, "failures": [], "structure_relaxed_by_dft": {"cubic_cell_side_angstrom": 14.288, "positions_angstrom": {"S": [[6.544, 0.204, 7.328], [14.044, 4.382, 12.27], [13.047, 11.61, 10.665], [5.258, 12.9, 4.531], [5.703, 1.861, 12.16], [6.755, 3.671, 6.618], [13.266, 14.04, 3.469], [9.953, 12.569, 11.895], [2.112, 8.276, 0.842], [8.0, 11.979, 9.192], [0.951, 4.334, 4.948], [4.05, 9.754, 6.063], [2.716, 0.114, 7.953], [4.786, 11.653, 9.077], [10.133, 13.829, 4.721], [2.377, 9.827, 11.482], [3.212, 3.46, 7.263], [3.198, 5.581, 10.167], [12.921, 2.338, 9.713], [7.84, 9.645, 11.875], [13.315, 2.232, 0.801], [6.849, 7.166, 6.313], [2.094, 2.166, 10.721], [10.793, 3.191, 12.723], [8.397, 10.818, 4.715], [9.433, 3.145, 9.28], [8.896, 7.042, 0.335], [5.528, 5.735, 1.293], [11.86, 5.714, 0.578]], "Sb": [[4.196, 6.166, 12.301], [11.709, 7.406, 7.656], [7.742, 12.445, 2.97], [11.597, 4.345, 9.76], [14.134, 9.967, 12.203], [11.248, 14.252, 9.218], [7.768, 12.871, 12.994], [3.635, 11.269, 12.898], [6.397, 12.028, 7.277], [1.024, 2.546, 6.675], [0.099, 9.441, 1.815], [13.487, 10.071, 8.572], [11.99, 0.921, 5.464], [5.981, 2.159, 1.601], [4.626, 6.184, 8.235], [3.43, 9.696, 8.447], [3.293, 1.476, 12.815], [1.232, 13.637, 9.768], [8.546, 5.369, 6.106], [6.3, 7.025, 3.296], [3.957, 1.96, 9.078], [6.992, 7.844, 13.327], [5.368, 0.981, 5.299], [10.202, 10.222, 11.218], [2.139, 8.561, 5.004], [11.707, 0.536, 1.488], [7.84, 8.685, 7.98], [3.642, 12.989, 2.603], [10.729, 11.391, 5.152], [11.275, 7.054, 3.029], [0.001, 5.094, 0.318], [3.374, 5.102, 2.291], [10.718, 6.857, 13.007], [13.058, 2.138, 12.444]], "Se": [[13.861, 8.177, 10.359], [10.457, 8.083, 5.518], [9.745, 1.565, 7.785], [3.668, 2.509, 2.752], [12.971, 13.627, 7.292], [1.336, 11.515, 8.094], [6.599, 10.588, 1.457], [11.42, 9.348, 13.426], [0.449, 13.654, 13.408], [12.215, 4.883, 7.313], [3.36, 4.095, 13.639], [5.77, 8.195, 9.522], [11.36, 10.624, 2.697], [8.287, 5.309, 3.528], [13.599, 3.678, 3.574], [13.869, 7.302, 3.218], [9.246, 1.841, 11.951], [1.796, 12.08, 0.334], [11.456, 4.606, 3.98], [1.767, 0.444, 5.194], [12.588, 13.006, 14.075], [3.4, 13.359, 11.345], [8.764, 0.741, 14.103], [1.185, 10.746, 3.786], [9.952, 11.957, 1.372], [7.371, 1.656, 3.736], [4.397, 5.874, 4.584], [6.751, 5.663, 11.922], [9.5, 7.067, 9.174], [0.886, 0.903, 3.061], [0.68, 8.094, 7.034], [1.007, 7.285, 13.484], [4.36, 10.479, 2.205], [5.328, 13.981, 0.833], [6.62, 0.148, 11.08], [6.455, 4.367, 8.711], [9.973, 12.092, 8.174]]}}, "notes_on_the_results": {"why_null": "Values of youngs_modulus_gpa, bulk_modulus_gpa and shear_modulus_gpa that aren't known to be sound are left out."}, "run_times": ["melt and quench on a learned NEP in LAMMPS, and an anneal on PET-MAD-S 1.6, of which only 4 hot melts are used here, 6 runs (100 atoms): 720 to 967 s each on 4 vCPUs (Intel Xeon).", "r²SCAN+rVV10 dynamics in the DFT code, for one of a quench's four stages, 16 runs (100 atoms): 242 to 426 s each on one H100.", "r²SCAN+rVV10 relaxation, 4 runs (100 atoms): 123 to 382 s each on 8 vCPUs (AMD EPYC).", "r²SCAN optical spectrum and HSE06 levels in the DFT code, 4 runs (100 atoms): 103 to 142 s each on 16 vCPUs (AMD EPYC).", "r²SCAN+rVV10 elastic constants in the DFT code, with the ions' moves proposed by the learned potential PET-MAD-S 1.6, 4 runs (100 atoms): 155 to 325 s each on 16 vCPUs (AMD EPYC, Intel Xeon).", "r²SCAN response to a field in the DFT code, 4 runs (100 atoms): 20 to 25 s each on one H100.", "r²SCAN+rVV10 force constants in the DFT code, along moves proposed by the learned potential PET-MAD-S 1.6, 4 runs (100 atoms): 140 to 276 s each on 16 vCPUs (AMD EPYC, Intel Xeon)."]}